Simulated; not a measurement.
{"formula": "KTcO4", "space_group": "I4_1/a", "property": "spin–orbit splittings at the band edges", "method": {"name": "r²SCAN with spin–orbit coupling", "program": "dft", "known_error": "In our tests on 11 semiconductors with no atom heavier than tellurium, r²SCAN's split-off energies were typically 5% under the measured ones (in Carrier and Wei, arXiv:cond-mat/0403409), while its gaps are usually too narrow, and its spin splittings have had only one test against measurement (Sakano et al., arXiv:1205.3005)."}, "notes": ["The bands, and so the gap, were made self-consistent with spin–orbit coupling, with no atom moved.", "The crystal has an inversion, which with time reversal keeps every level twofold, so no band's spins are split.", "The remaining notes are on the crystal's structure and ground state.", "The gap in r²SCAN is typically 20 to 30% too narrow, by our tests."], "caution": "The crystal's structure or ground state is in some doubt; see the notes after the results.", "values": {"r²SCAN_gap_without_the_coupling_eV": 3.73, "r²SCAN_gap_with_the_coupling_eV": 3.72, "valence_top_at": "Γ", "conduction_bottom_at": "Γ", "valence_spin_splitting_meV": 0, "valence_spin_splitting_coefficient_α_eV_Å": 0, "conduction_spin_splitting_meV": 0, "conduction_spin_splitting_coefficient_α_eV_Å": 0}, "structure": {"origin_choice": 2, "cell": {"a": 5.657, "c": 12.62}, "sites": [["K", "4a", 0, 0.25, 0.125], ["Tc", "4b", 0, 0.25, 0.625], ["O", "16f", 0.1198, 0.0314, 0.7024]], "relaxed_in": "r²SCAN", "starting_structure": "a calculated one from the Materials Project"}, "ground_state": {"method": "r²SCAN", "program": "dft", "energy_above_hull_meV_per_atom": 0, "magnetic_order": "none"}, "notes_on_the_results": {"notes": ["Without the coupling, the valence edge at Γ has three levels within 144 meV. With it, the second pair of levels there lies 1.7 meV lower than the first, and the third 146 meV lower. The closest fit to one threefold level has a split-off energy of 2.6 meV. That doesn't count as a value, since unrelated levels can fit so small an energy by chance.", "Without the coupling, the conduction edge isn't a threefold level that lies clear of the other bands, so it gets no split-off energy.", "The remaining notes are on the crystal's structure and ground state.", "Learned potentials relaxed some other structures of this formula and put them higher, and DFT didn't calculate them, so one may still be lower."]}, "run_times": {"this_property": ["r²SCAN+SOC single point with band energies (12 atoms, 4×4×4 k-mesh, with a search for the band edges over many further k-points): 9 s on 16 vCPUs (AMD EPYC)."]}}